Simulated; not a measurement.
{"formula": "SrZrV2O8", "space_group": "C2/m", "property": "infrared spectrum", "method": {"name": "r²SCAN, from the harmonic vibrations at Γ and the Born charges", "program": "dft", "known_error": "In our tests of r²SCAN on 200 measured infrared and Raman lines of 41 crystals, half of the frequencies were within 1.6% and nine in ten within 7%, soft ones worst, but no intensity was compared with a measurement."}, "notes": ["By symmetry, the optical modes are 9Ag + 6Bg, seen in Raman spectra alone; and 7Au + 11Bu, seen in infrared spectra alone.", "Only a few kinds of bond are examined in naming a mode's motion, so it may also stretch others.", "The lines are at their harmonic, transverse frequencies. Stability away from Γ wasn't calculated. Intensities are areas, averaged over directions and for a mole of the formula as it's written. A relative one has the largest as 100, and is null where symmetry forbids the line. Brackets give the direction of the field that is absorbed. Only the main shares of the kinetic energy are given.", "The remaining notes are on the crystal's structure and ground state.", "In our tests on thirteen oxides of pentavalent V, the gap in r²SCAN was from 13% narrower than the measured one to 30% wider, and more often wider."], "values": {"infrared_active_lines": 18, "strongest_line_cm-1": 698, "its_intensity_km_per_mol": 3803, "total_intensity_km_per_mol": 13969, "highest_polar_longitudinal_frequency_cm-1": 995, "lines": [{"frequency_cm-1": 32, "symmetry": "Au (∥ b)", "relative_intensity": 1, "raman_active": false, "kinetic_energy": "Sr 51%, O 42%"}, {"frequency_cm-1": 88, "symmetry": "Bu (⊥ b)", "relative_intensity": 1, "raman_active": false, "kinetic_energy": "Sr 56%, O 23%, Zr 19%"}, {"frequency_cm-1": 108, "symmetry": "Au (∥ b)", "relative_intensity": 2, "raman_active": false, "kinetic_energy": "O 58%, Zr 29%", "motion": "turns VO₄ groups"}, {"frequency_cm-1": 113, "symmetry": "Ag", "relative_intensity": null, "raman_active": true, "kinetic_energy": "O 64%, V 36%", "motion": "shifts VO₄ groups"}, {"frequency_cm-1": 127, "symmetry": "Bu (⊥ b)", "relative_intensity": 3, "raman_active": false, "kinetic_energy": "Sr 45%, O 34%"}, {"frequency_cm-1": 129, "symmetry": "Bg", "relative_intensity": null, "raman_active": true, "kinetic_energy": "O 92%", "motion": "turns VO₄ groups"}, {"frequency_cm-1": 172, "symmetry": "Bg", "relative_intensity": null, "raman_active": true, "kinetic_energy": "O 70%, V 30%", "motion": "shifts VO₄ groups"}, {"frequency_cm-1": 179, "symmetry": "Ag", "relative_intensity": null, "raman_active": true, "kinetic_energy": "O 55%, V 45%", "motion": "shifts VO₄ groups"}, {"frequency_cm-1": 183, "symmetry": "Au (∥ b)", "relative_intensity": 3, "raman_active": false, "kinetic_energy": "O 85%", "motion": "turns VO₄ groups"}, {"frequency_cm-1": 200, "symmetry": "Bu (⊥ b)", "relative_intensity": 5, "raman_active": false, "kinetic_energy": "Sr 46%, O 39%"}, {"frequency_cm-1": 209, "symmetry": "Bu (⊥ b)", "relative_intensity": 21, "raman_active": false, "kinetic_energy": "Zr 58%, O 22%"}, {"frequency_cm-1": 238, "symmetry": "Au (∥ b)", "relative_intensity": 25, "raman_active": false, "kinetic_energy": "O 55%, Zr 39%"}, {"frequency_cm-1": 242, "symmetry": "Bg", "relative_intensity": null, "raman_active": true, "kinetic_energy": "O 97%", "motion": "turns VO₄ groups"}, {"frequency_cm-1": 321, "symmetry": "Ag", "relative_intensity": null, "raman_active": true, "kinetic_energy": "O 74%, V 26%"}, {"frequency_cm-1": 324, "symmetry": "Bu (⊥ b)", "relative_intensity": 4, "raman_active": false, "kinetic_energy": "O 68%, Zr 22%", "motion": "bends VO₄ groups"}, {"frequency_cm-1": 324, "symmetry": "Au (∥ b)", "relative_intensity": 3, "raman_active": false, "kinetic_energy": "O 83%, V 16%", "motion": "bends VO₄ groups"}, {"frequency_cm-1": 335, "symmetry": "Bu (⊥ b)", "relative_intensity": 5, "raman_active": false, "kinetic_energy": "O 59%, V 21%, Zr 19%", "motion": "bends VO₄ groups"}, {"frequency_cm-1": 360, "symmetry": "Ag", "relative_intensity": null, "raman_active": true, "kinetic_energy": "O 85%", "motion": "bends VO₄ groups"}, {"frequency_cm-1": 372, "symmetry": "Bu (⊥ b)", "relative_intensity": 14, "raman_active": false, "kinetic_energy": "O 82%", "motion": "bends VO₄ groups"}, {"frequency_cm-1": 374, "symmetry": "Bg", "relative_intensity": null, "raman_active": true, "kinetic_energy": "O 90%", "motion": "bends VO₄ groups"}, {"frequency_cm-1": 389, "symmetry": "Ag", "relative_intensity": null, "raman_active": true, "kinetic_energy": "O 90%", "motion": "bends VO₄ groups"}, {"frequency_cm-1": 411, "symmetry": "Au (∥ b)", "relative_intensity": 12, "raman_active": false, "kinetic_energy": "O 86%", "motion": "bends VO₄ groups"}, {"frequency_cm-1": 423, "symmetry": "Bu (⊥ b)", "relative_intensity": 17, "raman_active": false, "kinetic_energy": "O 81%", "motion": "bends VO₄ groups"}, {"frequency_cm-1": 427, "symmetry": "Bg", "relative_intensity": null, "raman_active": true, "kinetic_energy": "O 85%, V 15%", "motion": "bends VO₄ groups"}, {"frequency_cm-1": 461, "symmetry": "Ag", "relative_intensity": null, "raman_active": true, "kinetic_energy": "O 93%", "motion": "bends VO₄ groups"}, {"frequency_cm-1": 698, "symmetry": "Au (∥ b)", "relative_intensity": 100, "raman_active": false, "kinetic_energy": "O 59%, V 40%", "motion": "stretches V–O antisymmetrically"}, {"frequency_cm-1": 718, "symmetry": "Bg", "relative_intensity": null, "raman_active": true, "kinetic_energy": "O 67%, V 33%", "motion": "stretches V–O antisymmetrically"}, {"frequency_cm-1": 744, "symmetry": "Bu (⊥ b)", "relative_intensity": 71, "raman_active": false, "kinetic_energy": "O 68%, V 31%", "motion": "stretches V–O antisymmetrically"}, {"frequency_cm-1": 773, "symmetry": "Ag", "relative_intensity": null, "raman_active": true, "kinetic_energy": "O 72%, V 28%", "motion": "stretches V–O antisymmetrically"}, {"frequency_cm-1": 843, "symmetry": "Bu (⊥ b)", "relative_intensity": 60, "raman_active": false, "kinetic_energy": "O 75%, V 24%", "motion": "stretches V–O"}, {"frequency_cm-1": 932, "symmetry": "Ag", "relative_intensity": null, "raman_active": true, "kinetic_energy": "O 97%", "motion": "stretches V–O"}, {"frequency_cm-1": 938, "symmetry": "Bu (⊥ b)", "relative_intensity": 19, "raman_active": false, "kinetic_energy": "O 86%", "motion": "stretches V–O"}, {"frequency_cm-1": 971, "symmetry": "Ag", "relative_intensity": null, "raman_active": true, "kinetic_energy": "O 69%, V 31%", "motion": "stretches V–O antisymmetrically"}]}, "structure": {"cell": {"a": 8.75, "b": 5.747, "c": 7.368, "beta": 91.09}, "sites": [["Sr", "2a", 0, 0, 0], ["Zr", "2c", 0, 0, 0.5], ["V", "4i", 0.3661, 0, 0.7278], ["O", "4i", 0.2318, 0, 0.5587], ["O", "4i", 0.2865, 0, 0.9282], ["O", "8j", 0.025, 0.2457, 0.2911]], "relaxed_in": "r²SCAN", "starting_structure": "a calculated one, made by putting other elements into a structure from the Materials Project or the Crystallography Open Database and relaxing it with the learned potential PET-OMat"}, "ground_state": {"method": "r²SCAN", "program": "dft", "energy_above_hull_meV_per_atom": 4, "magnetic_order": "none"}, "notes_on_the_results": {"notes": ["The Born charges, as means over directions and each element's atoms, are 2.71 for Sr, 6.29 for Zr, 3.94 for V and −2.11 for O. A line's dipole needn't follow from the mean Born charges, since their principal values run from −4.83 to −0.73 for O."]}, "run_times": {"this_property": ["r²SCAN DFPT Γ-point phonons, permittivity and Born charges with their ground state (12 atoms, 48 k-points, further k-points of its own for the field's response): 21 s on 16 vCPUs (AMD EPYC)."]}}